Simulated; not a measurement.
{"formula": "Ca4SnS5", "space_group": "I4", "property": "phonon spectrum", "method": {"name": "harmonic phonons by finite displacements in r²SCAN", "program": "The DFT code for the forces and phonopy 4.13 for the interpolation, with our own scripts for the force constants and sums", "known_error": "In our tests of r²SCAN on insulators without moments, the highest optical frequency at Γ, without any longitudinal shift, was typically 1.3% from the measured one (91 crystals) and the entropy at 298 K 1.2% (62), with nine in ten within about 6 and 4%, but one soft polar mode was 30% too low."}, "notes": ["The force constants are from frozen waves at 4 distinct wavevectors, on a superlattice that is at least 11 Å across.", "The LO–TO splitting is from Born charges and ε∞ found by perturbation theory with r²SCAN.", "The optical frequencies at Γ are without the shift of the longitudinal modes.", "The sums over the modes are given whether or not the crystal survives to each temperature, and leave out anharmonicity and thermal expansion.", "An instability between the calculated wavevectors could be missed, as could a weak one to a uniform strain.", "The Debye temperature is that of a Debye spectrum with the same mean frequency, and can lie far from the usual one, which rests on the sound waves.", "The dispersion's lines are in the reciprocal axes of the conventional cell, and run from Γ up to the wave that doubles the primitive cell. A point with * is interpolated, which is least sure for the lowest branches, and can make a real mode imaginary. At ζ = 0 the longitudinal modes have their shift for that direction.", "Wavevectors q are in the reciprocal axes of the conventional cell. After ≡ comes the shortest equivalent one.", "The values leave out spin–orbit coupling.", "The remaining notes are on the crystal's structure and ground state.", "The gap in r²SCAN is typically 20 to 30% too narrow, by our tests."], "structure": {"cell": {"a": 9.07, "c": 5.732}, "sites": [["Ca", "8c", 0.1027, 0.3002, 0], ["Sn", "2a", 0, 0, 0.4941], ["S", "2a", 0, 0, 0.0238], ["S", "8c", 0.1028, 0.3054, 0.4988]], "relaxed_in": "r²SCAN", "starting_structure": "a calculated one from the Alexandria database"}, "values": {"has_imaginary_modes": false, "highest_frequency_cm-1": 330, "optical_frequencies_at_gamma_cm-1": [85, 85, 90, 97, 142, 143, 143, 157, 165, 170, 170, 189, 191, 191, 197, 219, 221, 221, 223, 230, 230, 233, 234, 236, 236, 242, 247], "highest_longitudinal_frequency_at_gamma_cm-1": 330, "frequencies_at_zone_boundary_cm-1": {"q = (1/2, 1/2, 0)": [62, 63, 77, 84, 96, 101, 107, 111, 134, 146, 151, 151, 160, 162, 178, 183, 197, 199, 216, 220, 221, 224, 224, 228, 231, 238, 242, 242, 291, 303], "q = (0, 0, 1) ≡ (1, 0, 0)": [67, 70, 70, 100, 103, 103, 110, 115, 115, 118, 122, 138, 138, 173, 192, 200, 205, 205, 223, 223, 223, 224, 225, 227, 227, 240, 254, 254, 262, 273], "q = (1/2, 0, 1/2)": [68, 73, 98, 110, 116, 131, 141, 143, 149, 158, 173, 178, 181, 190, 192, 194, 196, 205, 214, 214, 220, 222, 230, 238, 243, 245, 254, 259, 279, 286]}, "dispersion_cm-1": {"(ζ, 0, 0)": {"ζ = 0": [0, 0, 0, 85, 90, 97, 101, 142, 143, 143, 157, 165, 170, 174, 189, 191, 197, 201, 219, 221, 223, 228, 230, 233, 234, 234, 236, 242, 247, 330], "ζ = 1/2*": [51, 52, 78, 83, 86, 98, 111, 119, 128, 135, 140, 156, 165, 170, 177, 196, 198, 209, 211, 219, 220, 226, 228, 230, 234, 238, 240, 245, 266, 313], "ζ = 1": [67, 70, 70, 100, 103, 103, 110, 115, 115, 118, 122, 138, 138, 173, 192, 200, 205, 205, 223, 223, 223, 224, 225, 227, 227, 240, 254, 254, 262, 273]}, "(ζ, ζ, 0)": {"ζ = 0": [0, 0, 0, 85, 90, 97, 101, 142, 143, 143, 157, 165, 170, 174, 189, 191, 197, 201, 219, 221, 223, 228, 230, 233, 234, 234, 236, 242, 247, 330], "ζ = 1/4*": [39, 47, 69, 86, 89, 97, 107, 122, 132, 144, 148, 157, 159, 171, 180, 192, 204, 211, 215, 219, 221, 227, 227, 229, 232, 235, 236, 244, 265, 322], "ζ = 1/2": [62, 63, 77, 84, 96, 101, 107, 111, 134, 146, 151, 151, 160, 162, 178, 183, 197, 199, 216, 220, 221, 224, 224, 228, 231, 238, 242, 242, 291, 303]}, "(0, 0, ζ)": {"ζ = 0": [0, 0, 0, 85, 85, 92, 141, 142, 143, 143, 157, 165, 170, 170, 189, 191, 191, 197, 221, 221, 223, 230, 230, 233, 234, 236, 236, 242, 247, 309], "ζ = 1/2*": [58, 61, 90, 90, 100, 142, 143, 148, 157, 158, 169, 179, 182, 193, 194, 197, 205, 216, 217, 217, 219, 230, 235, 237, 237, 250, 255, 257, 268, 271], "ζ = 1": [67, 70, 70, 100, 103, 103, 110, 115, 115, 118, 122, 138, 138, 173, 192, 200, 205, 205, 223, 223, 223, 224, 225, 227, 227, 240, 254, 254, 262, 273]}}, "density_of_states": {"bin_width_cm-1": 20, "percent_of_modes": [0, 0, 1, 6, 6, 6, 7, 10, 7, 11, 14, 17, 7, 3, 2, 1, 0]}, "mean_frequency_cm-1": 181, "mean_frequency_by_element_cm-1": {"Ca": 179, "Sn": 88, "S": 200}, "debye_temperature_of_the_mean_frequency_K": 346, "widest_gap_cm-1": 0, "zero_point_energy_meV_per_atom": 33.6, "vibrational_free_energy_meV_per_atom": {"50 K": 33, "100 K": 30, "200 K": 14, "298 K": -14, "600 K": -140, "1000 K": -367}, "vibrational_entropy_J_per_K_mol_atoms": {"50 K": 2.4, "100 K": 9.3, "200 K": 22.2, "298 K": 31.1, "600 K": 47.9, "1000 K": 60.5}, "isochoric_heat_capacity_J_per_K_mol_atoms": {"50 K": 5.6, "100 K": 14.7, "200 K": 21.5, "298 K": 23.3, "600 K": 24.5, "1000 K": 24.8}, "isochoric_specific_heat_at_298_K_J_per_g_K": 0.53, "mean_on_site_force_constant_N_per_m": {"Ca": 83, "Sn": 67, "S": 81}, "rms_displacement_along_one_axis_at_298_K_Å": {"Ca": 0.096, "Sn": 0.108, "S": 0.097}, "rms_displacement_along_one_axis_at_0_K_Å": {"Ca": 0.052, "Sn": 0.043, "S": 0.054}, "rms_displacement_by_axis_at_298_K_Å": {"Ca": {"c": 0.096, "perpendicular to c": 0.097}, "Sn": {"c": 0.096, "perpendicular to c": 0.113}, "S": {"c": 0.098, "perpendicular to c": 0.096}}}, "ground_state": {"method": "r²SCAN", "program": "dft", "energy_above_hull_meV_per_atom": 32, "magnetic_order": "none"}, "notes_on_the_results": {"notes": ["The zone's boundary is listed only where a wave doubles the cell. The softest mode there has 60% of its kinetic energy on Sn and 33% on S, and moves the atoms mostly along c. S moves furthest.", "The spectrum has no gap wider than 6 cm⁻¹."]}, "run_times": {"this_property": ["r²SCAN single point, 17 runs (10 atoms, 128 k-points): 31 to 59 s each on 4 vCPUs (Intel Xeon), summing to 11 min.", "r²SCAN single point, 55 runs (20 atoms, 64 k-points): 8 to 31 s each on 16 vCPUs, summing to 16 min.", "r²SCAN DFPT permittivity and Born charges with their ground state (10 atoms, 81 k-points, 192-point k-mesh for the density and further k-points of its own for the field's response): 63 s on 16 vCPUs (Intel Xeon).", "phonopy, phonon spectrum and thermal properties from given force constants (10 atoms): 3 s on 4 vCPUs (AMD EPYC).", "phonopy, phonon density of states from given force constants (10 atoms): 2 s on 4 vCPUs (AMD EPYC).", "phonopy, phonon dispersion from given force constants (10 atoms): 2 s on 4 vCPUs (AMD EPYC).", "Together these used 5.4 vCPU-hours."]}}